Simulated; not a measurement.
{"formula": "BaZn(CN2)2", "space_group": "Pbca", "property": "electronic permittivity and Born charges", "method": {"name": "HSE06 perturbation theory, with the ions held, on the structure from r²SCAN", "program": "dft", "known_error": "In our tests of HSE06 on 19 crystals without moments, the electronic permittivity was typically 2% from the measured one, and at worst 35% too low."}, "notes": ["The indices and the reflectance, at normal incidence, hold well below the gap and above the vibrations, and the polarisability is by Clausius and Mossotti's relation. A single permittivity is a mean over directions, and the single index and the reflectance follow from the mean electronic permittivity. The principal indices are listed lowest first, and the birefringence is their spread.", "Tensors have x along a and y in the plane of a and b, and a Born tensor is that of the atom at its site's listed position, with a row for each direction of the field. An element's sites are numbered in the structure's order.", "The structure's stability wasn't tested in HSE06.", "The remaining notes are on the crystal's structure and ground state.", "The gap in r²SCAN is typically 20 to 30% too narrow, by our tests."], "values": {"electronic_permittivity": 3.29, "refractive_index": 1.81, "principal_refractive_indices": [1.737, 1.803, 1.898], "birefringence": 0.161, "reflectance_below_the_gap": 0.084, "electronic_polarisability_Å3_per_formula_unit": 12.6, "electronic_permittivity_tensor": [[3.25, 0, 0], [0, 3.02, 0], [0, 0, 3.6]], "born_charges_e": [{"site": "Ba", "mean": 2.74, "tensor": [[2.58, 0.49, -0.09], [-0.09, 2.79, 0.35], [0.15, 0, 2.86]]}, {"site": "Zn", "mean": 2.07, "tensor": [[2.21, -0.12, 0.05], [0.33, 1.82, 0.09], [-0.58, -0.41, 2.18]]}, {"site": "C1", "mean": 1.51, "tensor": [[1.72, -1.14, -2.07], [-1.0, 0.52, 1.08], [-2.21, 1.31, 2.29]]}, {"site": "C2", "mean": 1.6, "tensor": [[1.2, 1.35, 1.93], [1.08, 1.03, 1.59], [1.85, 1.9, 2.56]]}, {"site": "N1", "mean": -2.03, "tensor": [[-1.97, -0.58, -0.92], [-0.67, -1.72, -0.58], [-1.05, -0.94, -2.41]]}, {"site": "N2", "mean": -1.97, "tensor": [[-2.07, -0.49, 1.03], [-0.47, -1.31, 0.41], [1.27, 0.72, -2.52]]}, {"site": "N3", "mean": -1.96, "tensor": [[-2.02, 0.42, 1.03], [0.61, -1.49, -0.37], [1.17, -0.58, -2.36]]}, {"site": "N4", "mean": -1.96, "tensor": [[-1.64, -0.67, -0.95], [-0.52, -1.63, -0.64], [-0.77, -0.75, -2.6]]}]}, "structure": {"cell": {"a": 6.882, "b": 11.915, "c": 11.934}, "sites": [["Ba", "8c", 0.0385, 0.1599, 0.1283], ["Zn", "8c", 0.2217, 0.5816, 0.8753], ["C", "8c", 0.0209, 0.1122, 0.4245], ["C", "8c", 0.0967, 0.6329, 0.6699], ["N", "8c", 0.0086, 0.5809, 0.5973], ["N", "8c", 0.0917, 0.6523, 0.0068], ["N", "8c", 0.132, 0.0763, 0.3519], ["N", "8c", 0.1861, 0.6841, 0.7428]], "relaxed_in": "r²SCAN", "starting_structure": "a measured one from the Crystallography Open Database"}, "ground_state": {"method": "r²SCAN", "program": "dft", "energy_above_hull_meV_per_atom": 0, "magnetic_order": "none"}, "run_times": {"this_property": ["HSE06 single point (64 atoms, 4 k-points): 41 s on 16 vCPUs (AMD EPYC).", "HSE06 DFPT permittivity and Born charges with their ground state (64 atoms, 4 k-points, further k-points of its own for the field's response): 2.2 min on 32 vCPUs (AMD EPYC).", "Together these used 80 vCPU-minutes."]}}